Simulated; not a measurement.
{"material": "amorphous SiO₂/largely crystalline HfO₂ with an oxide layer of 75% V and 25% Sr", "family": "dipole layers between amorphous silica and largely crystalline hafnia", "design": {"dopant": "V", "codopant": "Sr", "share": 25}, "added_cations_1e14_per_cm2": {"Sr": 1.81, "V": 5.44}, "method": "Learned potentials made this structure. NEP89 quenched the two films, and PET-MAD relaxed them, and then, with every mass set to 25 u, melted the middle of the stack at 5000 K, held it at 3200 K for 4.5 ps, cooled it to 1400 K in 9 ps and then to 100 K, and relaxed it. r²SCAN at 500 eV (PAW, Γ point, dipole correction) then relaxed it for up to 12 steps, towards 0.12 eV/Å. Atoms tagged 0 stayed where the potentials put them, and those tagged 2 moved as one body. The undoped stacks' and crystalline oxides' values were calculated beforehand in the DFT code, with the same PAW files. A threshold shift is the vacuum step of a blank, which is the same stack with a layer of HfO₂, less this stack's.", "check_against_measurements": "This method missed its check: for six elements, differences between mean shifts were 0.32 V off, where 0.25 was allowed and predicting no change gives 0.44. That supports a large change's direction, and not its size. The other quantities are unchecked. Measured with Sr alone, in other stacks: the most negative of five caps of unknown dose (Kirsch et al., Applied Physics Letters, 2008), whose shifts were 0.25 to 0.6 V in size (Sivasubramani et al., VLSI Symposium 2007). No measured shift was compared for V.", "limits": "There is no silicon channel, gate metal or fixed charge, and the layer was put at the interface by hand. The potentials have no explicit long-range electrostatics. PET-MAD's energies favour large dipoles more than r²SCAN's do, so it probably exaggerates differences between layers. The slab's free faces can set its gap. The melt's height is fixed by an assumed volume for each oxide, which the added thickness mostly repeats.", "note": "This is one small glass. Its step scatters from glass to glass by 0.6 to 1.2 V, depending on the layer, so only the mean of many is a prediction. A state's shares are as the DFT code divides it among the atoms, and another division would give other shares.", "zero_of_the_shifts": "The blank only adds HfO₂ to HfO₂, which should shift nothing, yet its vacuum step lies 0.26 ± 0.05 V from that of the stack with no layer, for an unknown cause. So the zero of these shifts is unsure by about that much, and those from the blank were mostly more negative than the measured ones.", "threshold_shift_of_all_cells_V": {"mean": -0.378, "standard_error": 0.071, "cells": 126, "mean_from_the_stack_with_no_layer": -0.111}, "r2SCAN": {"vacuum_step_hafnia_less_silica_eV": 0.039, "slab_gap_eV": 1.601, "highest_filled_state_shares": {"Si": 0.0, "O": 0.95, "Hf": 0.05, "Sr": 0.0, "V": 0.0}, "lowest_empty_state_shares": {"Si": 0.01, "O": 0.27, "Hf": 0.01, "Sr": 0.0, "V": 0.7}, "threshold_shift_V": -2.061, "largest_force_left_eV_per_angstrom": 0.094, "dopants": {"Sr": {"effective_coordination_number": 4.68, "oxygen_bond_angstrom": 2.534, "share_of_its_oxygens_on_Si": 0.3, "share_of_its_oxygens_on_Hf": 0.7}, "V": {"effective_coordination_number": 3.95, "oxygen_bond_angstrom": 1.728, "share_of_its_oxygens_on_Si": 0.17, "share_of_its_oxygens_on_Hf": 0.67}}, "Si_O_Si_bridges": 45, "oxygens_on_one_Si": 6, "O_O_bonds": 0}, "structure_from_the_learned_potentials": {"cell_angstrom": [10.5, 10.5, 30.0], "elements": "Si O Si O Si O Si Si O O O Si O Si O O O Si O O O O Si O Si O O O O Si O O O O O O Si Si Si Si Si O O O O O Si O O O O O O O O O Si O O O Si Si O O O Si O Si O O Si Si O O Hf Hf O O Hf O Hf O O O O Hf Hf O Hf O Hf O O Hf O O O O O Hf O Hf O O O O Hf O O O O Hf O O Hf O O Hf Hf O O Hf O Hf Hf O Hf O O O Hf O O O Hf O O O O O O Hf Hf O O O O O Sr O O V O V O V V O O O O V O V Sr O O O O", "tags": "0101000011111101111111011001100100101110100001111000001000010100110100101212211221211221122211122111212111112212111122111222121212212212221212221111111111111111111111111", "positions_angstrom": [[3.743, 9.258, 7.378], [5.05, 3.543, 11.05], [0.996, 9.025, 6.537], [3.374, 1.593, 10.796], [5.669, 6.847, 7.544], [3.729, 0.395, 7.592], [1.188, 6.043, 6.217], [9.689, 3.949, 5.986], [10.061, 9.31, 12.399], [8.238, 5.544, 14.253], [9.356, 4.127, 12.332], [8.742, 1.319, 9.42], [0.518, 7.947, 10.314], [1.839, 4.82, 10.585], [6.398, 7.084, 8.97], [1.37, 10.451, 15.237], [1.437, 3.579, 20.308], [5.937, 6.145, 12.295], [0.332, 4.651, 10.038], [9.384, 0.243, 10.468], [4.455, 6.52, 11.82], [2.287, 6.383, 10.727], [3.985, 4.706, 6.339], [9.303, 1.511, 12.738], [2.928, 6.162, 12.246], [5.349, 4.508, 5.413], [6.988, 3.467, 7.247], [8.672, 2.654, 10.348], [3.464, 10.325, 12.724], [10.188, 5.199, 8.652], [9.614, 4.097, 7.613], [1.128, 1.006, 12.157], [8.946, 6.193, 8.936], [3.477, 3.138, 6.577], [2.519, 6.851, 13.623], [4.702, 2.614, 8.659], [5.638, 3.323, 12.536], [9.843, 8.004, 11.418], [3.978, 2.893, 10.048], [4.295, 1.884, 7.274], [8.605, 2.779, 11.964], [2.595, 9.152, 6.229], [4.532, 5.652, 7.589], [8.241, 4.316, 5.281], [0.747, 9.041, 8.148], [2.757, 3.877, 9.668], [9.537, 5.406, 13.3], [8.404, 8.036, 10.642], [9.862, 6.691, 12.368], [8.18, 1.117, 6.242], [0.695, 7.567, 5.87], [9.844, 1.242, 8.252], [0.072, 10.287, 6.049], [0.232, 5.026, 5.4], [2.008, 9.904, 10.465], [2.716, 5.594, 5.814], [6.854, 4.629, 6.095], [5.634, 1.477, 6.462], [7.288, 1.22, 8.653], [8.036, 4.831, 16.943], [9.772, 1.103, 6.6], [10.1, 0.354, 11.929], [5.046, 8.304, 7.042], [3.22, 8.6, 8.771], [7.04, 5.905, 11.118], [7.712, 6.779, 9.874], [6.85, 6.189, 6.605], [1.673, 8.722, 9.432], [0.929, 5.877, 7.828], [10.278, 2.436, 5.802], [2.531, 0.443, 11.519], [7.044, 1.832, 7.157], [0.526, 8.908, 17.351], [3.101, 3.147, 22.707], [5.869, 1.615, 18.672], [1.852, 6.639, 24.293], [5.955, 4.893, 24.717], [7.269, 4.948, 20.276], [3.507, 10.122, 20.586], [0.706, 4.89, 24.719], [1.853, 3.141, 24.293], [1.833, 9.761, 19.802], [8.35, 3.14, 22.707], [4.088, 1.458, 21.108], [6.998, 6.688, 18.579], [9.764, 8.389, 23.189], [7.102, 3.141, 24.293], [0.28, 7.9, 14.978], [3.311, 3.264, 20.418], [0.708, 8.39, 24.713], [4.515, 8.393, 23.189], [5.63, 10.143, 22.903], [4.294, 4.905, 21.056], [8.184, 6.833, 20.506], [6.971, 1.237, 20.346], [0.708, 1.392, 24.716], [8.349, 6.644, 22.706], [9.459, 1.449, 21.106], [2.326, 4.552, 12.176], [1.401, 6.21, 15.383], [3.149, 4.895, 24.665], [0.242, 8.627, 19.362], [0.378, 6.638, 22.903], [6.377, 1.091, 16.847], [0.379, 5.347, 17.143], [7.026, 8.469, 20.492], [3.823, 5.65, 17.126], [9.766, 3.615, 18.762], [0.38, 3.142, 22.903], [3.099, 10.14, 22.705], [5.256, 8.833, 16.776], [9.765, 4.889, 23.19], [9.988, 2.924, 16.046], [7.288, 3.082, 18.769], [7.106, 9.934, 16.134], [2.695, 4.654, 15.796], [8.4, 1.395, 24.665], [1.851, 10.14, 24.29], [8.204, 10.164, 20.61], [1.511, 6.948, 20.192], [4.967, 10.085, 19.08], [9.765, 1.392, 23.189], [5.957, 1.391, 24.718], [7.101, 6.642, 24.292], [8.491, 3.082, 20.495], [3.15, 8.391, 24.663], [3.449, 6.613, 20.397], [3.149, 1.393, 24.658], [4.502, 7.235, 18.722], [8.396, 4.892, 24.662], [4.515, 4.893, 23.19], [9.684, 4.854, 21.037], [8.4, 8.392, 24.665], [8.349, 10.143, 22.708], [0.626, 5.21, 19.468], [5.629, 3.142, 22.904], [3.1, 6.642, 22.706], [5.958, 8.394, 24.716], [5.408, 4.631, 17.965], [0.376, 10.14, 22.903], [4.222, 8.351, 21.107], [4.517, 1.391, 23.187], [7.103, 10.142, 24.294], [5.628, 6.644, 22.902], [7.278, 9.278, 18.048], [7.118, 2.746, 12.514], [6.084, 0.258, 11.793], [9.462, 10.08, 19.153], [1.318, 2.702, 14.474], [4.788, 2.214, 13.371], [5.713, 4.787, 13.187], [5.152, 0.47, 13.05], [2.788, 5.199, 18.838], [6.92, 6.559, 14.931], [0.296, 4.985, 14.207], [5.714, 8.594, 18.394], [0.134, 9.413, 15.795], [5.536, 6.087, 15.766], [5.759, 10.152, 14.419], [9.577, 8.409, 21.12], [4.128, 2.482, 18.767], [9.623, 4.115, 17.113], [9.048, 10.161, 15.674], [6.946, 4.971, 18.44], [3.438, 8.945, 15.007], [7.569, 7.862, 15.661], [2.775, 7.206, 16.46], [6.374, 7.274, 13.379], [9.672, 6.767, 19.14]]}, "structure_after_r2SCAN": {"cell_angstrom": [10.5, 10.5, 30.0], "elements": "Si O Si O Si O Si Si O O O Si O Si O O O Si O O O O Si O Si O O O O Si O O O O O O Si Si Si Si Si O O O O O Si O O O O O O O O O Si O O O Si Si O O O Si O Si O O Si Si O O Hf Hf O O Hf O Hf O O O O Hf Hf O Hf O Hf O O Hf O O O O O Hf O Hf O O O O Hf O O O O Hf O O Hf O O Hf Hf O O Hf O Hf Hf O Hf O O O Hf O O O Hf O O O O O O Hf Hf O O O O O Sr O O V O V O V V O O O O V O V Sr O O O O", "tags": "0101000011111101111111011001100100101110100001111000001000010100110100101212211221211221122211122111212111112212111122111222121212212212221212221111111111111111111111111", "positions_angstrom": [[3.743, 9.258, 7.378], [5.083, 3.712, 10.96], [0.996, 9.025, 6.537], [3.159, 1.947, 10.824], [5.669, 6.847, 7.544], [3.729, 0.395, 7.592], [1.188, 6.043, 6.217], [9.689, 3.949, 5.986], [9.844, 9.392, 12.461], [8.338, 5.731, 14.178], [9.567, 4.138, 12.425], [8.734, 1.377, 9.423], [0.537, 8.215, 10.423], [1.945, 5.082, 10.46], [6.398, 7.084, 8.97], [1.589, 11.154, 15.161], [1.785, 4.193, 20.195], [6.002, 6.37, 12.248], [0.41, 4.771, 10.046], [9.31, 0.284, 10.466], [4.599, 6.846, 11.622], [2.368, 6.672, 10.531], [3.985, 4.706, 6.339], [9.124, 1.555, 12.718], [3.074, 6.489, 12.049], [5.349, 4.508, 5.413], [6.988, 3.467, 7.247], [8.713, 2.741, 10.334], [3.473, 10.596, 12.632], [10.188, 5.199, 8.652], [9.614, 4.097, 7.613], [0.998, 1.013, 12.099], [8.946, 6.193, 8.936], [3.477, 3.138, 6.577], [2.676, 7.204, 13.41], [4.702, 2.614, 8.659], [5.64, 3.596, 12.467], [9.777, 8.139, 11.409], [3.966, 3.083, 9.998], [4.295, 1.884, 7.274], [8.639, 2.918, 11.962], [2.595, 9.152, 6.229], [4.532, 5.652, 7.589], [8.241, 4.316, 5.281], [0.747, 9.041, 8.148], [2.869, 4.17, 9.514], [9.655, 5.53, 13.262], [8.39, 8.132, 10.542], [9.855, 6.761, 12.236], [8.18, 1.117, 6.242], [0.695, 7.567, 5.87], [9.844, 1.242, 8.252], [0.072, 10.287, 6.049], [0.232, 5.026, 5.4], [2.142, 10.128, 10.303], [2.716, 5.594, 5.814], [6.854, 4.629, 6.095], [5.634, 1.477, 6.462], [7.288, 1.22, 8.653], [8.259, 5.61, 16.88], [9.772, 1.103, 6.6], [9.966, 0.415, 11.951], [5.046, 8.304, 7.042], [3.22, 8.6, 8.771], [7.12, 5.965, 11.125], [7.73, 6.82, 9.854], [6.85, 6.189, 6.605], [1.702, 8.829, 9.452], [0.929, 5.877, 7.828], [10.278, 2.436, 5.802], [2.451, 0.649, 11.459], [7.044, 1.832, 7.157], [0.9, 9.533, 17.212], [3.508, 3.862, 22.587], [6.214, 2.244, 18.533], [2.259, 7.354, 24.173], [6.362, 5.608, 24.597], [7.648, 5.633, 20.218], [3.89, 10.815, 20.474], [1.113, 5.604, 24.6], [2.26, 3.856, 24.173], [2.236, 10.408, 19.656], [8.758, 3.855, 22.588], [4.511, 2.161, 20.948], [7.235, 7.414, 18.582], [10.171, 9.104, 23.069], [7.51, 3.856, 24.174], [0.747, 8.526, 14.838], [3.673, 3.958, 20.267], [1.115, 9.104, 24.594], [4.922, 9.108, 23.069], [6.037, 10.858, 22.784], [4.649, 5.61, 20.923], [8.564, 7.547, 20.421], [7.379, 1.929, 20.198], [1.115, 2.106, 24.596], [8.756, 7.359, 22.587], [9.847, 2.154, 20.972], [2.492, 4.885, 12.029], [1.652, 6.691, 15.196], [3.556, 5.61, 24.546], [0.615, 9.292, 19.24], [0.785, 7.352, 22.784], [6.713, 1.618, 16.713], [0.611, 5.941, 16.969], [7.434, 9.199, 20.403], [4.054, 6.141, 17.028], [10.041, 4.306, 18.69], [0.787, 3.856, 22.783], [3.506, 10.855, 22.586], [5.522, 9.417, 16.668], [10.172, 5.604, 23.07], [10.086, 3.528, 16.026], [7.556, 3.783, 18.633], [7.32, 10.429, 15.969], [2.928, 5.124, 15.703], [8.807, 2.11, 24.545], [2.258, 10.854, 24.171], [8.621, 10.867, 20.506], [1.843, 7.596, 20.074], [5.366, 10.719, 18.965], [10.172, 2.107, 23.07], [6.364, 2.106, 24.599], [7.508, 7.357, 24.172], [8.804, 3.734, 20.387], [3.557, 9.106, 24.544], [3.779, 7.314, 20.315], [3.556, 2.108, 24.539], [4.763, 7.898, 18.594], [8.804, 5.607, 24.542], [4.922, 5.608, 23.07], [10.068, 5.565, 20.932], [8.807, 9.107, 24.546], [8.756, 10.858, 22.588], [0.948, 5.842, 19.391], [6.036, 3.857, 22.785], [3.507, 7.357, 22.587], [6.365, 9.109, 24.596], [5.65, 5.382, 18.091], [0.783, 10.855, 22.784], [4.604, 9.045, 20.985], [4.924, 2.106, 23.068], [7.51, 10.857, 24.174], [6.036, 7.358, 22.782], [7.627, 9.756, 17.823], [7.156, 3.128, 12.478], [6.054, 0.664, 11.599], [9.818, 10.726, 18.99], [1.617, 3.176, 14.697], [4.796, 2.487, 13.312], [5.59, 5.056, 13.13], [5.16, 0.771, 12.899], [3.077, 5.804, 18.758], [7.153, 6.91, 14.867], [0.473, 5.376, 14.164], [6.05, 9.172, 18.292], [0.421, 10.006, 15.677], [5.757, 6.512, 15.716], [5.887, 10.524, 14.243], [9.985, 9.114, 20.994], [4.479, 3.132, 18.579], [9.808, 4.781, 17.042], [9.297, 10.605, 15.514], [7.218, 5.683, 18.435], [3.566, 9.536, 15.093], [7.791, 8.291, 15.44], [3.008, 7.66, 16.335], [6.537, 7.492, 13.278], [10.007, 7.444, 19.008]]}, "run_times": ["melt and quench of 2 cells with the learned potential PET-MAD, 64 runs (169 atoms): 2,301 to 7,429 s each on 4 vCPUs (AMD EPYC, Intel Xeon).", "r²SCAN relaxation, 128 runs (169 atoms): 111 to 795 s each on 16 vCPUs (AMD EPYC, Intel Xeon).", "HSE06 single point, 4 runs (169 atoms): 723 to 1,147 s each on 16 vCPUs (AMD EPYC, Intel Xeon)."]}